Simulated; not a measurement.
{"formula": "PtBi2", "space_group": "Pa-3", "property": "dilute substitutional solute", "of": {"solute": "W"}, "method": {"name": "r²SCAN+rVV10 supercell, relaxed in a fixed cell and corrected for its strain", "program": "dft", "known_error": "In pure non-magnetic metals, plain r²SCAN missed 22 measured heats of solution by 0.13 eV on average and up to 0.5, 32 changes of volume by 0.6 Å³ and up to 3.8, with transition metals' the worst, and 18 bindings with a vacancy by 0.07 eV and up to 0.2, and all three heats at saturation were 0.3 to 0.7 eV too high; no compound was checked."}, "notes": ["One atom of W took the place of one of Bi or Pt in a supercell of 48 atoms that repeats every 11.7 Å, and the atoms were relaxed in the fixed cell. Each of two unlike sites was calculated.", "The values leave out spin–orbit coupling.", "The remaining notes are on the crystal's structure and ground state.", "A real form can lie above another if it is made at high pressure or temperature. DFT can also misrank two forms, as r²SCAN puts rutile above anatase, and hcp Co above bcc."], "structure": {"cell": {"a": 6.734}, "sites": [["Pt", "4a", 0, 0, 0], ["Bi", "8c", 0.3709, 0.3709, 0.3709]], "relaxed_in": "r²SCAN+rVV10", "starting_structure": "a measured one from the Crystallography Open Database"}, "values": {"replaces": "Bi", "heat_of_solution_from_its_element_eV": 2.96, "chemical_potential_of_the_replaced_atom_for_that_heat_from_its_element_eV": -0.26, "replaces_at_saturation": "Pt", "heat_of_solution_at_saturation_eV": 3.07, "change_of_volume_Å3_per_solute_atom": -6.0}, "ground_state": {"method": "r²SCAN+rVV10", "program": "dft", "energy_above_hull_meV_per_atom": 7, "magnetic_order": "none"}, "notes_on_the_results": {"notes": ["Its heat of solution on Bi is 2.96 eV, counted from bcc W (space group Im-3m). That is for the growth of the host that favours the solute most, with a chemical potential, counted from the element at 0 K, of −0.26 eV for Bi, in equilibrium with solid PtBi from the Materials Project. The heat would be 3.07 eV on Pt, in the growth that favours each. So those differences needn't be site preferences. The W prefers the site of Bi to that of Pt by 0.63 eV where the host is grown poorest in Bi, and the site of Pt to that of Bi by 0.15 eV where it is poorest in Pt. At saturation the heat on Pt is 3.07 eV, with chemical potentials, counted from the elements at 0 K, of 0.00 eV for W and −0.80 eV for Pt, in equilibrium with elemental Bi and elemental W. The higher the heat at saturation, the less dissolves.", "With the W on Bi, relaxing moves the nearest atoms: 3 Pt by 0.33 Å inwards; 1 Bi by 0.05 Å inwards. The W ends 0.16 Å off the site, and as nearest neighbours has 3 Pt at 2.48 Å and 1 Bi at 2.80 Å. By the cell's stress and the host's bulk modulus, each atom of W would shrink the crystal by 6.0 Å³, or 23% of a mean atom's volume. The W has next to no moment.", "On Pt the W would change the volume by +5.4 Å³, has a moment of 1.57 μB, and has 6 Bi at 2.82 Å.", "No site between the atoms was calculated. Each cell was relaxed again after the W had been pushed 0.3 Å off its place, so that no symmetry could hold it. That gained no more than 0.02 eV. A lower form may still have been missed. Zero-point motion and the entropy of vibrations are left out.", "The remaining notes are on the crystal's structure and ground state.", "The crystal lies 7 meV per atom above another structure of this formula, one from the Materials Project in space group Pbca.", "Spin–orbit coupling takes the ground state's density of states at the Fermi level from 0.27 to 0.20 per eV per atom."]}, "run_times": {"this_property": ["Choice of a supercell: 2 s on 16 vCPUs (AMD EPYC).", "r²SCAN+rVV10 single point, 7 runs: from 7 s (12 atoms, 500 k-points) to 3.2 min (48 atoms, 5×5×5 k-mesh) on 16 vCPUs, summing to 8.7 min.", "r²SCAN+rVV10 relaxation in a fixed cell, 7 runs (48 atoms, 3×3×3 k-mesh): from 30 s (4 steps) to 4.9 min (spin-polarised, 5 steps) on 16 vCPUs, summing to 14 min.", "Together these used 6.1 vCPU-hours.", "Its runs, timed or not, include those on the perfect crystal, but not any shared ones behind its elements' energies and its competing phases."]}}